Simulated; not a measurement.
{"formula": "Zn2In2S5", "space_group": "P6_3mc", "property": "infrared spectrum", "method": {"name": "r²SCAN+rVV10, from the harmonic vibrations at Γ and the Born charges, with the response to a field in r²SCAN", "program": "dft", "known_error": "In our tests of r²SCAN on 200 measured infrared and Raman lines of 41 crystals, half of the frequencies were within 1.6% and nine in ten within 7%, soft ones worst, but no intensity was compared with a measurement."}, "notes": ["By symmetry, the optical modes are 9E2, seen in Raman spectra alone; 8A1 + 8E1, seen in both Raman and infrared spectra; and 9B1, seen in neither.", "Only a few kinds of bond are examined in naming a mode's motion, so it may also stretch others.", "The lines are at their harmonic, transverse frequencies. Stability away from Γ wasn't calculated. Intensities are areas, averaged over directions and for a mole of the formula as it's written. A relative one has the largest as 100, and is null where symmetry forbids the line. Brackets give the direction of the field that is absorbed. Only the main shares of the kinetic energy are given."], "caution": "Some of these results are doubtful; see the notes after them.", "values": {"infrared_active_lines": 16, "strongest_line_cm-1": 229, "its_intensity_km_per_mol": 816, "total_intensity_km_per_mol": 3113, "highest_polar_longitudinal_frequency_cm-1": 410, "lines": [{"frequency_cm-1": 19, "symmetry": "E2", "relative_intensity": null, "raman_active": true, "kinetic_energy": "In 47%, S 31%, Zn 22%"}, {"frequency_cm-1": 22, "symmetry": "E2", "relative_intensity": null, "raman_active": true, "kinetic_energy": "In 47%, S 27%, Zn 26%"}, {"frequency_cm-1": 33, "symmetry": "E1 (⊥ c)", "relative_intensity": 0, "raman_active": true, "kinetic_energy": "In 60%, S 25%"}, {"frequency_cm-1": 43, "symmetry": "E1 (⊥ c)", "relative_intensity": 0, "raman_active": true, "kinetic_energy": "Zn 57%, S 28%, In 15%"}, {"frequency_cm-1": 43, "symmetry": "B1", "relative_intensity": null, "raman_active": false, "kinetic_energy": "In 50%, S 26%, Zn 24%"}, {"frequency_cm-1": 47, "symmetry": "E2", "relative_intensity": null, "raman_active": true, "kinetic_energy": "Zn 50%, In 26%, S 24%"}, {"frequency_cm-1": 50, "symmetry": "E2", "relative_intensity": null, "raman_active": true, "kinetic_energy": "Zn 44%, In 31%, S 25%"}, {"frequency_cm-1": 51, "symmetry": "E1 (⊥ c)", "relative_intensity": 0, "raman_active": true, "kinetic_energy": "Zn 46%, In 31%, S 23%"}, {"frequency_cm-1": 68, "symmetry": "B1", "relative_intensity": null, "raman_active": false, "kinetic_energy": "In 40%, S 34%, Zn 27%"}, {"frequency_cm-1": 93, "symmetry": "A1 (∥ c)", "relative_intensity": 1, "raman_active": true, "kinetic_energy": "In 58%, S 25%, Zn 17%"}, {"frequency_cm-1": 117, "symmetry": "A1 (∥ c)", "relative_intensity": 0, "raman_active": true, "kinetic_energy": "Zn 47%, S 27%, In 26%"}, {"frequency_cm-1": 129, "symmetry": "B1", "relative_intensity": null, "raman_active": false, "kinetic_energy": "Zn 41%, In 40%, S 18%"}, {"frequency_cm-1": 169, "symmetry": "E1 (⊥ c)", "relative_intensity": 34, "raman_active": true, "kinetic_energy": "S 90%"}, {"frequency_cm-1": 169, "symmetry": "E2", "relative_intensity": null, "raman_active": true, "kinetic_energy": "S 90%"}, {"frequency_cm-1": 183, "symmetry": "B1", "relative_intensity": null, "raman_active": false, "kinetic_energy": "Zn 56%, In 28%, S 16%"}, {"frequency_cm-1": 184, "symmetry": "A1 (∥ c)", "relative_intensity": 7, "raman_active": true, "kinetic_energy": "Zn 50%, In 33%, S 17%"}, {"frequency_cm-1": 195, "symmetry": "A1 (∥ c)", "relative_intensity": 50, "raman_active": true, "kinetic_energy": "S 61%, Zn 38%"}, {"frequency_cm-1": 220, "symmetry": "B1", "relative_intensity": null, "raman_active": false, "kinetic_energy": "S 68%, Zn 29%"}, {"frequency_cm-1": 229, "symmetry": "E2", "relative_intensity": null, "raman_active": true, "kinetic_energy": "S 78%, In 20%"}, {"frequency_cm-1": 229, "symmetry": "E1 (⊥ c)", "relative_intensity": 100, "raman_active": true, "kinetic_energy": "S 78%, In 20%"}, {"frequency_cm-1": 232, "symmetry": "E1 (⊥ c)", "relative_intensity": 24, "raman_active": true, "kinetic_energy": "S 74%, Zn 25%", "motion": "stretches Zn–S"}, {"frequency_cm-1": 232, "symmetry": "E2", "relative_intensity": null, "raman_active": true, "kinetic_energy": "S 74%, Zn 25%", "motion": "stretches Zn–S"}, {"frequency_cm-1": 262, "symmetry": "A1 (∥ c)", "relative_intensity": 3, "raman_active": true, "kinetic_energy": "S 88%"}, {"frequency_cm-1": 264, "symmetry": "B1", "relative_intensity": null, "raman_active": false, "kinetic_energy": "S 88%"}, {"frequency_cm-1": 294, "symmetry": "E1 (⊥ c)", "relative_intensity": 57, "raman_active": true, "kinetic_energy": "S 70%, Zn 29%", "motion": "stretches Zn–S"}, {"frequency_cm-1": 294, "symmetry": "E2", "relative_intensity": null, "raman_active": true, "kinetic_energy": "S 70%, Zn 29%", "motion": "stretches Zn–S"}, {"frequency_cm-1": 306, "symmetry": "E2", "relative_intensity": null, "raman_active": true, "kinetic_energy": "S 80%, In 20%"}, {"frequency_cm-1": 306, "symmetry": "E1 (⊥ c)", "relative_intensity": 31, "raman_active": true, "kinetic_energy": "S 80%, In 20%"}, {"frequency_cm-1": 308, "symmetry": "A1 (∥ c)", "relative_intensity": 50, "raman_active": true, "kinetic_energy": "S 85%", "motion": "stretches Zn–S"}, {"frequency_cm-1": 328, "symmetry": "B1", "relative_intensity": null, "raman_active": false, "kinetic_energy": "S 86%", "motion": "stretches Zn–S"}, {"frequency_cm-1": 338, "symmetry": "A1 (∥ c)", "relative_intensity": 6, "raman_active": true, "kinetic_energy": "S 83%"}, {"frequency_cm-1": 345, "symmetry": "B1", "relative_intensity": null, "raman_active": false, "kinetic_energy": "S 82%"}, {"frequency_cm-1": 401, "symmetry": "A1 (∥ c)", "relative_intensity": 17, "raman_active": true, "kinetic_energy": "S 85%", "motion": "stretches Zn–S"}, {"frequency_cm-1": 410, "symmetry": "B1", "relative_intensity": null, "raman_active": false, "kinetic_energy": "S 82%, Zn 16%", "motion": "stretches Zn–S"}]}, "structure": {"cell": {"a": 3.864, "c": 30.315}, "sites": [["Zn", "2b", "1/3", "2/3", 0], ["Zn", "2b", "1/3", "2/3", 0.2538], ["In", "2a", 0, 0, 0.3763], ["In", "2b", "1/3", "2/3", 0.6433], ["S", "2b", "1/3", "2/3", 0.1096], ["S", "2b", "1/3", "2/3", 0.3273], ["S", "2b", "1/3", "2/3", 0.5207], ["S", "2b", "1/3", "2/3", 0.7255], ["S", "2b", "1/3", "2/3", 0.919]], "relaxed_in": "r²SCAN+rVV10", "starting_structure": "a calculated one from the Materials Project"}, "ground_state": {"method": "r²SCAN+rVV10", "program": "dft", "energy_above_hull_meV_per_atom": 85, "magnetic_order": "none"}, "notes_on_the_results": {"notes": ["The Born charges, as means over directions and each element's atoms, are 2.11 for Zn, 3.17 for In and −2.11 for S. A line's dipole needn't follow from the mean Born charges, since their principal values run from 2.64 to 3.95 for In and from −2.96 to −0.22 for S.", "The lowest vibration at Γ, at 19 cm⁻¹, is too near zero to tell whether the crystal would distort.", "The remaining notes are on the crystal's structure and ground state.", "In r²SCAN+rVV10, a gap as narrow as this crystal's is often half the real one, or less."]}, "run_times": {"this_property": ["r²SCAN+rVV10 finite-difference Γ-point phonons with their ground state (18 atoms, 200 k-points): 3.5 min on 16 vCPUs (AMD EPYC).", "r²SCAN DFPT permittivity and Born charges with their ground state (18 atoms, 200 k-points, further k-points of its own for the field's response): 6 s on one H100 GPU.", "Together these used 57 vCPU-minutes and 6 s of an H100."]}}